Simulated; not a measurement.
{"formula": "K5InMo4O16", "space_group": "C2/c", "property": "electric field gradients and quadrupole couplings", "method": {"name": "r²SCAN", "program": "dft", "known_error": "In our tests on 74 crystals, 83 quadrupole couplings of various elements lay typically 10% from the measured ones, and within 25% four times in five, though small ones can be far off."}, "notes": ["The gradients are for atoms at rest. Vzz is the tensor's principal value of largest size. A coupling is the size of eQVzz/h, for the isotope's tabulated quadrupole moment Q (Stone, IAEA, INDC(NDS)-0833, 2021). A site's number counts its element's sites in the structure's order.", "Spin–orbit coupling is left out, which can move the gradients at and beside In. In our tests it moved some heavy elements' by next to nothing, and Bi's in Bi₂Se₃ by over half.", "The remaining notes are on the crystal's structure and ground state.", "A measured crystal that otherwise matches it is reported with a distortion to a lower symmetry, which the calculated one lacks.", "In a wide-gap oxide of Ti, V, Nb, Ta, Mo or W, the gap in r²SCAN is typically 0 to 15% below the measured edge of absorption, by our tests."], "caution": "Some of these results are doubtful; see the notes after them.", "structure": {"cell": {"a": 14.614, "b": 12.091, "c": 10.491, "beta": 113.82}, "sites": [["K", "4e", 0, 0.1082, 0.25], ["K", "8f", 0.2067, 0.3706, 0.5704], ["K", "8f", 0.2191, 0.099, 0.0646], ["In", "4e", 0, 0.6143, 0.25], ["Mo", "8f", 0.088, 0.3666, 0.1342], ["Mo", "8f", 0.1034, 0.1344, 0.659], ["O", "8f", 0.0213, 0.0943, 0.9198], ["O", "8f", 0.0294, 0.3147, 0.4], ["O", "8f", 0.0948, 0.3997, 0.9703], ["O", "8f", 0.1062, 0.4919, 0.2347], ["O", "8f", 0.1074, 0.272, 0.7341], ["O", "8f", 0.1548, 0.1327, 0.534], ["O", "8f", 0.1701, 0.0345, 0.7856], ["O", "8f", 0.1747, 0.2633, 0.2196]], "relaxed_in": "r²SCAN", "starting_structure": "a measured one from the Crystallography Open Database"}, "values": {"sites": {"K1": {"Vzz_1e21_V_per_m2": 2.01, "asymmetry": 0.2, "isotope": "39K", "quadrupole_coupling_size_MHz": 2.93, "highest_NQR_line_MHz": 1.47}, "K2": {"Vzz_1e21_V_per_m2": -2.59, "asymmetry": 0.09, "isotope": "39K", "quadrupole_coupling_size_MHz": 3.78, "highest_NQR_line_MHz": 1.89}, "K3": {"Vzz_1e21_V_per_m2": -2.29, "asymmetry": 0.99, "isotope": "39K", "quadrupole_coupling_size_MHz": 3.34, "highest_NQR_line_MHz": 1.92}, "In": {"Vzz_1e21_V_per_m2": -3.98, "asymmetry": 0.01, "Vzz_axis": "at 43° to its shortest bond (to O)", "isotope": "115In", "quadrupole_coupling_size_MHz": 74.3, "highest_NQR_line_MHz": 12.4}, "Mo1": {"Vzz_1e21_V_per_m2": -4.94, "asymmetry": 0.65, "isotope": "95Mo", "quadrupole_coupling_size_MHz": 2.63, "highest_NQR_line_MHz": 0.737}, "Mo2": {"Vzz_1e21_V_per_m2": -4.87, "asymmetry": 0.39, "isotope": "95Mo", "quadrupole_coupling_size_MHz": 2.59, "highest_NQR_line_MHz": 0.756}, "O1": {"Vzz_1e21_V_per_m2": 1.29, "asymmetry": 0.65, "isotope": "17O", "quadrupole_coupling_size_MHz": 0.797, "highest_NQR_line_MHz": 0.223}, "O2": {"Vzz_1e21_V_per_m2": -1.62, "asymmetry": 0.38, "isotope": "17O", "quadrupole_coupling_size_MHz": 1.01, "highest_NQR_line_MHz": 0.294}, "O3": {"Vzz_1e21_V_per_m2": 4.22, "asymmetry": 0.37, "isotope": "17O", "quadrupole_coupling_size_MHz": 2.61, "highest_NQR_line_MHz": 0.765}, "O4": {"Vzz_1e21_V_per_m2": 3.86, "asymmetry": 0.22, "isotope": "17O", "quadrupole_coupling_size_MHz": 2.39, "highest_NQR_line_MHz": 0.711}, "O5": {"Vzz_1e21_V_per_m2": 4.93, "asymmetry": 0.14, "isotope": "17O", "quadrupole_coupling_size_MHz": 3.05, "highest_NQR_line_MHz": 0.912}, "O6": {"Vzz_1e21_V_per_m2": -1.89, "asymmetry": 0.83, "isotope": "17O", "quadrupole_coupling_size_MHz": 1.17, "highest_NQR_line_MHz": 0.318}, "O7": {"Vzz_1e21_V_per_m2": -1.92, "asymmetry": 0.69, "isotope": "17O", "quadrupole_coupling_size_MHz": 1.19, "highest_NQR_line_MHz": 0.332}, "O8": {"Vzz_1e21_V_per_m2": -1.3, "asymmetry": 0.94, "isotope": "17O", "quadrupole_coupling_size_MHz": 0.803, "highest_NQR_line_MHz": 0.214}}}, "ground_state": {"method": "r²SCAN", "program": "dft", "energy_above_hull_meV_per_atom": 0, "magnetic_order": "none"}, "notes_on_the_results": {"notes": ["By Löwdin's projections, In's p orbital along the axis of Vzz holds 0.42 electrons, and the two across it 0.38 each on average. These counts move charge from anions to cations, so they compare only between sites with like neighbours, and to about 0.03 electron. In our tests an imbalance of under 0.2 electron followed the gradient poorly.", "Where the asymmetry is near 1, Vzz's sign and axis say little.", "The remaining notes are on the crystal's structure and ground state.", "The crystal's relaxation began in space group Cc with 52 atoms in the primitive cell, and ended within 0.03 Å of the higher symmetry of space group C2/c."]}, "run_times": {"this_property": ["r²SCAN single point with electric field gradients (52 atoms, 48 k-points): 60 s on 16 vCPUs (AMD EPYC).", "r²SCAN single point (52 atoms, 48 k-points): 88 s on 16 vCPUs (AMD EPYC).", "Together these used 39 vCPU-minutes."]}}